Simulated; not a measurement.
{"formula": "Sr2Cu3O5", "space_group": "Cmmm", "property": "vacancy", "of": {"defect": "Sr vacancy", "charge": 0}, "method": {"name": "r²SCAN supercell, relaxed in a fixed cell", "program": "dft", "known_error": "In 25 pure metals the vacancy's energy was 0.3 eV from the measured one on average and up to 1.1 eV off, and five vacancies other than O's in compounds with a gap were 0.2 to 1.1 eV too low; no alloy or metallic compound was checked, and of magnetic compounds only two oxides, whose O vacancies were 0.3 and 0.9 eV too high."}, "notes": ["Those differ slightly, which adds to the error of any difference between the runs, and can by itself fail a check.", "It is in an antiferromagnetic supercell of 80 atoms that repeats every 10.5 Å.", "In the compound the chemical potential of Sr is at most its element's, and wherever it is lower, the vacancy costs less by as much.", "Only the neutral defect was calculated, though in a crystal with a gap a charged one may cost less.", "The remaining notes are on the crystal's structure and ground state.", "r²SCAN can choose the wrong magnetic order, or give one to a crystal that really has none."], "caution": "Some of these results are doubtful; see the notes after them.", "values": {"formation_energy_with_its_atom_put_in_its_element_eV": 7.35, "the_same_with_no_atom_moved_eV": 8.48, "element_as": "fcc Sr (space group Fm-3m, ferromagnetic in r²SCAN, unlike the real metal; the moments lower that metal by about 8 meV per Sr atom)", "change_of_net_moment_muB": 0.0}, "structure": {"cell": {"a": 3.916, "b": 19.346, "c": 3.473}, "sites": [["Sr", "4i", 0, 0.1017, 0], ["Cu", "2c", 0.5, 0, 0.5], ["Cu", "4j", 0, 0.3009, 0.5], ["O", "2d", 0, 0, 0.5], ["O", "4j", 0, 0.203, 0.5], ["O", "4j", 0, 0.3998, 0.5]], "relaxed_in": "r²SCAN", "starting_structure": "a calculated one from the Materials Project"}, "ground_state": {"method": "r²SCAN", "program": "dft", "energy_above_hull_meV_per_atom": 7, "magnetic_order": "antiferromagnetic"}, "notes_on_the_results": {"notes": ["Relaxing moves the nearest atoms: 8 O by 0.14 Å outwards on average.", "The crystal's gap in r²SCAN is 0.60 eV, and the vacancy leaves 2.0 holes in the valence band or near it. Electrons or holes crowd the band of so small a cell, and an estimate of that, 0.09 eV, has been taken off the energy.", "Many real oxides, nitrides and halides trap a hole on one or two anions beside a cation's vacancy, and a functional without exact exchange tends to spread it. So such a vacancy's empty levels may lie much deeper in the gap, and nothing here shows that it is a shallow acceptor.", "A learned potential (PET-OMat) gave DFT its first guess, and found no other low minimum by pushing the atoms around this vacancy. Four further starting structures for DFT had a new bond between two of the vacancy's anions. Those gave no clearly lower form. Also relaxed: the same site from a starting structure with bonded anions, 2.46 eV higher (its largest move is O's 0.99 Å and its shortest new contact is O–O at 1.52 Å).", "The remaining notes are on the crystal's structure and ground state.", "Learned potentials relaxed some other structures of this formula and put them higher, and DFT didn't calculate them, so one may still be lower.", "Without a U, the gap in r²SCAN of a compound with moments on an open d shell can be several times too narrow."]}, "run_times": {"this_property": ["The learned potential PET-OMat, relaxations of a supercell with a vacancy (79 atoms, 1 defect position): 49 s on 16 vCPUs (AMD EPYC).", "r²SCAN relaxation in a fixed cell, 5 runs (12 k-points, spin-polarised): from 2.1 min (80 atoms, 4 steps) to 4.5 min (79 atoms, 10 steps) on 16 vCPUs (AMD EPYC), summing to 16 min.", "r²SCAN single point, 11 runs (spin-polarised): from 14 s (20 atoms, 144 k-points) to 5.1 min (79 atoms, 36 k-points) on 16 vCPUs, summing to 23 min.", "r²SCAN single point (20 atoms, 48 k-points, spin-polarised): 25 s on 4 vCPUs (Intel Xeon).", "r²SCAN relaxation in a fixed cell (79 atoms, 12 k-points, spin-polarised, 10 steps): 44 min on 16 vCPUs (AMD EPYC).", "Together these used 22 vCPU-hours.", "Its runs, timed or not, include those on the perfect crystal, but not any shared ones behind its element's energy."]}}